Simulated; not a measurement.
{"formula": "SrZrTeO6", "space_group": "P-31c", "property": "band gap under pressure", "method": {"name": "r²SCAN, from cells of slightly less and more volume with the shape and atoms relaxed, at 0 K", "program": "dft", "known_error": "In our tests of r²SCAN on nine mostly stiff crystals without moments, the gap's dE/d ln V was on average 1.0 eV from the measured one and its dE/dP 7 meV per GPa, though a soft crystal's error per GPa can be many times that."}, "notes": ["The slopes leave out spin–orbit coupling, which can change them.", "The remaining notes are on the crystal's structure and ground state.", "The gap in r²SCAN is typically 20 to 30% too narrow, by our tests."], "structure": {"cell": {"a": 5.418, "c": 10.512}, "sites": [["Sr", "2b", 0, 0, 0], ["Zr", "2c", "1/3", "2/3", 0.25], ["Te", "2d", "2/3", "1/3", 0.25], ["O", "12i", 0.0242, 0.3891, 0.6465]], "relaxed_in": "r²SCAN", "starting_structure": "a calculated one from the Alexandria database"}, "values": {"gap_slope_with_pressure_meV_per_GPa": 39.7, "gap_slope_with_log_volume_eV": -3.28, "least_direct_gap_slope_with_log_volume_eV": -3.27, "hydrostatic_bulk_modulus_GPa": 82.7}, "ground_state": {"method": "r²SCAN", "program": "dft", "energy_above_hull_meV_per_atom": 21, "band_gap_eV": 3.68, "band_gap_with_spin_orbit_eV": 3.68, "magnetic_order": "none"}, "notes_on_the_results": {"notes": ["With 2% less and more volume (steps of 0.02 in ln V), and the shape and atoms relaxed, the pressure changes by +1.73 and −1.58 GPa, which is a bulk modulus of 82.7 GPa. Each 1% of volume changes a by 0.13% and c by 0.73%.", "The r²SCAN gap changes by +66 meV when squeezed and by −65 meV when stretched, so dE/d ln V is −3.28 eV and dE/dP is 39.7 meV per GPa.", "The least direct gap changes by +66 meV when squeezed and by −65 meV when stretched, so its dE/d ln V is −3.27 eV and its dE/dP is 39.6 meV per GPa."]}, "run_times": {"this_property": ["r²SCAN relaxation in a fixed cell, 5 runs (18 atoms, 196 k-points): from 8 s (1 step) to 26 s (4 steps) on 16 vCPUs, summing to 66 s.", "r²SCAN single point with band energies, 3 runs (18 atoms, 48 k-points, bands at 31 k-points): 14 to 15 s each on 4 vCPUs (AMD EPYC), summing to 43 s.", "Together these used 20 vCPU-minutes."]}}